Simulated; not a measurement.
{"formula": "Ca2CdCl6", "space_group": "C2/m", "property": "band gap", "method": {"name": "HSE06, without phonons or spin–orbit coupling, but for the values that name the coupling", "program": "dft"}, "notes": ["Coordinates of k are in the reciprocal axes of the conventional cell."], "caution": "The crystal's structure or ground state is in some doubt; see the notes after the results.", "values": {"band_gap_eV": 5.37, "gap_type": "direct", "valence_top_at": "Γ", "conduction_bottom_at": "Γ", "least_direct_gap_eV": 5.37, "band_gap_with_spin_orbit_eV": 5.37}, "structure": {"cell": {"a": 13.457, "b": 3.993, "c": 9.038, "beta": 99.56}, "sites": [["Ca", "4i", 0.3338, 0, 0.6725], ["Cd", "2a", 0, 0, 0], ["Cl", "4i", 0.0259, 0, 0.2951], ["Cl", "4i", 0.3054, 0, 0.3653], ["Cl", "4i", 0.3668, 0, 0.98]], "relaxed_in": "r²SCAN+rVV10", "starting_structure": "a calculated one from the Alexandria database"}, "ground_state": {"method": "r²SCAN+rVV10", "program": "dft", "energy_above_hull_meV_per_atom": 31, "band_gap_eV": 4.54, "magnetic_order": "none"}, "notes_on_the_results": {"notes": ["The valence bands are as high at a point near k = (0, 0.28, 0), to within 0.01 eV.", "Spin–orbit coupling doesn't change the gap in r²SCAN on this structure, and so is taken not to change HSE06's.", "The remaining notes are on the crystal's structure and ground state.", "Started from a learned potential's guess instead, DFT relaxes the crystal into another form, with space group C2/m and 26.42 Å³ per atom, which is 4 meV per atom lower."], "on_the_method": {"known_error": "In our tests on ten ionic halides to which it gave 4 to 6 eV, HSE06 was 1.1 to 2.6 eV narrower than the measured band gap."}}, "run_times": {"this_property": ["HSE06 single point with band energies (9 atoms, 24 k-points, bands at 4 k-points): 9 s on 16 vCPUs (Intel Xeon).", "r²SCAN single point, 2 runs (9 atoms): 5 s (48 k-points) and 9 s (180 k-points) on 4 vCPUs (AMD EPYC).", "r²SCAN single point with band energies (9 atoms, 48 k-points, bands at 98 k-points): 8 s on 16 vCPUs (Intel Xeon).", "r²SCAN single point with band energies (9 atoms, 48 k-points, bands at 14 k-points): 5 s on 4 vCPUs (AMD EPYC).", "r²SCAN+SOC single point with band energies (9 atoms, 48 k-points, with a search for the band edges over many further k-points): 20 s on 16 vCPUs (Intel Xeon).", "Together these used 11 vCPU-minutes.", "Of these, the runs added for a study of the band edges with spin–orbit coupling (methods run: r²SCAN, r²SCAN+SOC) used 8.7 vCPU-minutes.", "A calculation may also rest on runs that weren't added for it."]}}